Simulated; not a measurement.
{"fragment": "Ir", "formula": "Ir", "covered_by": "P*, 16 in the cell, or 10.2 a nm²", "face": "IrSi(011)", "about": "Part of a network of reactions for the thermal atomic layer deposition of IrSi on itself. The slab was cut from the crystal at rev-vdW-DF2's lattice (a = 5.556, b = 3.295, c = 6.265 Å), and is 7.4 Å thick, with its lowest 50% of atoms held and Si outermost. In rev-vdW-DF2 it had the lowest surface energy, by only 1 to 3%, of 38 endings of 9 low-index faces that aren't polar, each in its smallest cell, at chemical potentials midway between those of the film's equilibria with its two neighbouring solids. In rev-vdW-DF2's tests of this slab with Cl, CO and an adatom, a finer k-mesh than the energies' moved an energy of adsorption by up to 0.03 eV (1.6%), and more held layers by 0.07 eV (4.1%), where the percentages are of those energies' mean size.", "method": "Plane-wave PAW DFT in our DFT code. rev-vdW-DF2 made the structures and vibrations, from starts that learned potentials proposed, and r²SCAN+rVV10, optB88-vdW and RPBE are single points on those structures. optB88-vdW is close kin to rev-vdW-DF2, so their agreement shows little. RPBE has no dispersion, so it binds large fragments too weakly, to the slab and to each other. A star marks what is adsorbed. Energies are electronic, with no zero-point energy unless they say so. PET-MAD ran with D3 dispersion. The slab is Ir48Si48, with its lowest 48 atoms held, in a cell of 1.57 nm² by 22.5 Å, with a dipole correction. Its k-mesh is 2×2 shifted for structures and 2×2 shifted for energies, which are extrapolated from a Gaussian smearing of 0.2 eV. Each energy had a search for lower electronic states. rev-vdW-DF2's also tested for a magnet, and the other methods have spin only where it found one. In a bond or a structure the slab's atoms are marked (s) and the layer's (l), and z is from the slab's highest atom under the layer alone. Atoms count as bonded within 1.22 times the sum of their covalent radii plus 0.1 Å, and hollows of different stacking aren't told apart. Wavenumbers are with the slab held still, so by the reduced mass the stretch of a bond to one of its atoms is too low, by up to about half where that atom is much the lighter. The layer is held still too, so the stretch of a heavy atom's bond to one of its light atoms can be several times too low. The layer serves as the surface. Its atoms stay near their places in the lowest arrangement found in which all touch the slab, and none of the slab's moves by over about 1.8 Å. Each energy is taken against that layer alone. Whatever the equation names is added to the whole layer. Whether such a layer would form, or last at a process's temperature, isn't tested here.", "the_layer_alone_in_rev-vdW-DF2": {"copies_by_their_bonds": {"P to 2 Ir": 8, "P to 1 Si": 8}, "contacts_of_bonding_length_between_copies": {"P–P": 16}}, "known_errors": ["Against 9 binding energies of H, O and small molecules on Ru, Rh and Ir, derived from measurements, the mean absolute error was 0.33 eV (29% of the mean size) in rev-vdW-DF2, 0.49 (43%) in r²SCAN+rVV10, 0.33 (29%) in optB88-vdW and 0.29 (25%) in RPBE. In rev-vdW-DF2, all of them were too strong. RPBE's error is mostly that of NH₃ and two alkanes, which it binds too weakly or not at all. In rev-vdW-DF2, 7 differences between them of over 0.2 eV (0.61 on average) were 25% off, and 100% had the right sign. So rev-vdW-DF2 missed our pass mark (0.2 eV and 25%, with differences under 50% off and 85% right in sign). Trends between faces are barely tested. No measured case had a halogen, a precursor or a large ligand, or was on Mo or a compound.", "That check is of clean faces. Among spectators only two values were checked, water's binding among O on Ru and CO's barrier to burning among O on Rh (with 0.44 of a layer, against the measured 0.5), and the mean absolute error was 0.18 eV (20% of the mean size) in rev-vdW-DF2, 0.33 (37%) in r²SCAN+rVV10, 0.18 (21%) in optB88-vdW and 0.27 (30%) in RPBE. These are too few for a pass.", "A lower arrangement may exist. A fragment that is no step's reactant has seldom had such a start.", "Of 161 random states and tops on covered faces, a search twice as long from another seed found one lower by over 0.1 eV for 29 (18%), by 1.12 eV at most, and only a higher one for 25. It found one for 1 of the 2 that had none.", "In 14 random cases with no spin in the narrower cells, VASP's r²SCAN+rVV10 gave the saddles' heights over their two ends within 0.008 eV of this program's on average (1.0% of their mean size), and 0.04 eV at worst."], "search": "The learned potential PET-MAD relaxed 32 starts. Another learned potential relaxed the lowest again, with more starts. DFT relaxed 4 of the proposed structures.", "reaction": "Ir(solid) → Ir*", "its_energy_eV": {"covered": {"rev-vdW-DF2": 0.4, "r²SCAN+rVV10": 0.44, "optB88-vdW": 0.38, "RPBE": 0.42, "range": "0.06 eV, 15% of their mean size (0.06 eV without RPBE)", "signs": "agree"}, "clean": {"rev-vdW-DF2": 1.2, "r²SCAN+rVV10": 1.33, "optB88-vdW": 1.1, "RPBE": 1.08}}, "rise_from_the_clean_face_eV": {"rev-vdW-DF2": -0.8, "r²SCAN+rVV10": -0.89, "optB88-vdW": -0.72, "RPBE": -0.66, "range": "0.23 eV, 30% of their mean size (0.17 eV without RPBE)", "signs": "agree"}, "in_rev-vdW-DF2": {"bonded": "Ir to 2 Ir and 4 P and 1 Si", "bonded_on_the_clean_face": "Ir to 4 Ir and 2 Si", "bonds_to_the_slab_Å": {"Ir1–P(l)": [2.35, 2.36, 2.39, 2.57], "Ir1–Si(s)": [2.46], "Ir1–Ir(s)": [2.77, 2.78]}, "bader_charge_e": -0.34, "work_function_eV": {"the_layer_alone": 4.91, "with_it": 5.04}, "wavenumbers_cm-1": "109 133 173", "structure_Å": "Ir1 0.00 0.00 1.21; Ir(s) -0.99 -0.82 -1.25; Ir(s) 0.60 1.71 -0.88; Si(s) -1.78 1.39 0.23; P(l) 1.95 1.31 0.99; P(l) -1.59 -1.58 2.03; P(l) 1.99 -1.30 2.19; P(l) 0.34 -2.32 1.23"}, "doubts": ["Some of these results are doubtful; see the notes after them."], "notes_on_the_results": {"doubts": ["Ir* moves an atom of the slab or the layer by 1.16 Å, so it doesn't simply lie on the face as that was cut.", "In rev-vdW-DF2 2 of 4 starts of Ir* didn't stay as they were. The lowest of those moved an atom of the surface by 2.1 Å, 0.05 eV below the given state, which may be short-lived."]}, "run_times": ["a search for a fragment's layers with the learned potential PET-MAD (124 atoms): 3,946 s on 16 vCPUs (AMD EPYC).", "anneals by molecular dynamics, and relaxations with a learned potential, and not DFT (112 atoms): 99 s on one shared H100.", "relaxations with a learned potential, and not DFT, 2 runs (112 to 113 atoms): 1 to 3 s each on one shared H100.", "rev-vdW-DF2 relaxation of a slab in our DFT code, 9 runs (112 to 113 atoms): 118 to 848 s each on 16 vCPUs (AMD EPYC, Intel Xeon).", "rev-vdW-DF2 single point on a slab in our DFT code, with a search for lower electronic states, 3 runs (112 to 113 atoms): 55 to 403 s each on 16 vCPUs (AMD EPYC, Intel Xeon).", "a search for a fragment's poses with the learned potential PET-MAD (113 atoms): 122 s on 16 vCPUs (AMD EPYC).", "r²SCAN+rVV10 single point on a slab in our DFT code, with a search for lower electronic states, 2 runs (112 to 113 atoms): 191 to 204 s each on 16 vCPUs (AMD EPYC, Intel Xeon).", "optB88-vdW single point on a slab in our DFT code, with a search for lower electronic states, 2 runs (112 to 113 atoms): 47 to 85 s each on 16 vCPUs (AMD EPYC, Intel Xeon).", "RPBE single point on a slab in our DFT code, with a search for lower electronic states, 2 runs (112 to 113 atoms): 38 to 132 s each on 16 vCPUs (AMD EPYC, Intel Xeon).", "rev-vdW-DF2 force constants of an adsorbate by finite differences in our DFT code (113 atoms): 307 s on 16 vCPUs (Intel Xeon)."]}